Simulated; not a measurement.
{"formula": "CsNiF3", "space_group": "P6_3/mmc", "property": "Bader charges", "method": {"name": "r²SCAN+U (U = 2.4 eV on Ni), with Bader's analysis of the density", "program": "our DFT code", "known_error": "In our tests on over 100 crystals, our DFT code's and VASP's mean charges of an element differed by 0.01 e in the median, and by about 0.3 e at most, in perchlorates, where our DFT code's match a calculation with all the electrons."}, "notes": ["A Bader charge is not an oxidation state: in a salt it's usually smaller, and in an alloy it also counts how the atoms share the space.", "Our own script averages the atoms' charges, and gives any maximum of the density on a bond between two like atoms of a non-metal or metalloid to those atoms.", "The remaining notes are on the crystal's structure and ground state.", "In our tests on five chlorides and bromides, the gap in r²SCAN with a U was up to 1.5 eV too narrow. We have tested no fluoride, whose gap may be several eV too narrow.", "r²SCAN+U can choose the wrong magnetic order, or give one to a crystal that really has none."], "caution": "The crystal's structure or ground state is in some doubt; see the notes after the results.", "values": {"mean_charges_e": {"Cs": 0.93, "Ni": 1.44, "F": -0.79}, "mean_basin_volumes_Å3": {"Cs": 34.5, "Ni": 8.7, "F": 14.9}}, "structure": {"cell": {"a": 6.24, "c": 5.216}, "sites": [["Cs", "2c", "1/3", "2/3", 0.25], ["Ni", "2a", 0, 0, 0], ["F", "6h", 0.8578, 0.7156, 0.25]], "relaxed_in": "r²SCAN+U (U = 2.4 eV on Ni)", "starting_structure": "a calculated one from the Materials Project"}, "ground_state": {"method": "r²SCAN+U", "program": "our DFT code", "energy_above_hull_meV_per_atom": 8, "magnetic_order": "ferromagnetic", "kind_of_order_is_decided_in_this_method": false}, "notes_on_the_results": {"notes": ["The remaining notes are on the crystal's structure and ground state.", "The crystal lies 8 meV per atom above another structure of this formula, one from the Materials Project in space group R-3m.", "The magnetic order is undecided, since the lowest states are too close to rank with confidence."]}, "run_times": {"this_property": ["Our DFT code, r²SCAN+U single point with Bader charges (10 atoms, 252 k-points, spin-polarised): 35 s on 4 vCPUs (AMD EPYC)."]}}